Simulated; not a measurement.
{"formula": "K4(H3PO4)(HSO4)2(SO4)", "space_group": "P1", "property": "Bader charges", "method": {"name": "r²SCAN, with Bader's analysis of the density", "program": "our DFT code", "known_error": "In our tests on over 100 crystals, our DFT code's and VASP's mean charges of an element differed by 0.01 e in the median, and by about 0.3 e at most, in perchlorates, where our DFT code's match a calculation with all the electrons."}, "notes": ["Sites are numbered by element in the order of the structure's list, and are given only where an element's atoms differ by 0.05 e or more.", "A Bader charge is not an oxidation state: in a salt it's usually smaller, and in an alloy it also counts how the atoms share the space.", "Our own script averages the atoms' charges, and gives any maximum of the density on a bond between two like atoms of a non-metal or metalloid to those atoms.", "The remaining notes are on the crystal's structure and ground state.", "The gap in r²SCAN is typically 20 to 30% too narrow, by our tests."], "values": {"mean_charges_e": {"K": 0.9, "H": 0.67, "P": 3.89, "S": 4.05, "O": -1.44}, "charges_of_unlike_sites_e": {"O1": -1.43, "O2": -1.44, "O3": -1.44, "O4": -1.44, "O5": -1.34, "O6": -1.43, "O7": -1.55, "O8": -1.49, "O9": -1.42, "O10": -1.42, "O11": -1.48, "O12": -1.49, "O13": -1.42, "O14": -1.43, "O15": -1.43, "O16": -1.34}, "mean_basin_volumes_Å3": {"K": 19.8, "H": 1.3, "P": 2.9, "S": 3.6, "O": 17.7}}, "structure": {"cell": {"a": 7.181, "b": 7.519, "c": 7.595, "alpha": 70.97, "beta": 88.08, "gamma": 86.21}, "sites": [["K", "1a", 0, 0, 0], ["K", "1a", 0.0646, 0.4779, 0.4498], ["K", "1a", 0.3642, 0.5411, 0.8853], ["K", "1a", 0.6977, 0.9163, 0.5622], ["H", "1a", 0.2779, 0.156, 0.2572], ["H", "1a", 0.4003, 0.716, 0.1423], ["H", "1a", 0.5431, 0.2034, 0.7495], ["H", "1a", 0.6539, 0.7961, 0.2648], ["H", "1a", 0.7729, 0.3199, 0.198], ["P", "1a", 0.4907, 0.0093, 0.0323], ["S", "1a", 0.1596, 0.9533, 0.5003], ["S", "1a", 0.5641, 0.4569, 0.4256], ["S", "1a", 0.897, 0.5168, 0.9532], ["O", "1a", 0.0128, 0.587, 0.0682], ["O", "1a", 0.0021, 0.4734, 0.8035], ["O", "1a", 0.0523, -0.0111, 0.6528], ["O", "1a", 0.0474, 0.8799, 0.3847], ["O", "1a", 0.2131, 0.1572, 0.3771], ["O", "1a", 0.3332, 0.8402, 0.5579], ["O", "1a", 0.3659, 0.1635, 0.063], ["O", "1a", 0.376, 0.839, 0.0347], ["O", "1a", 0.422, 0.5221, 0.2771], ["O", "1a", 0.4675, 0.3894, 0.6086], ["O", "1a", 0.594, 0.0786, 0.8397], ["O", "1a", 0.6501, 0.9333, 0.1764], ["O", "1a", 0.6803, 0.6161, 0.4177], ["O", "1a", 0.6872, 0.3016, 0.3997], ["O", "1a", 0.7271, 0.6358, 0.893], ["O", "1a", 0.8342, 0.3157, 0.0782]], "relaxed_in": "r²SCAN", "starting_structure": "a calculated one from the Materials Project"}, "ground_state": {"method": "r²SCAN", "program": "our DFT code", "energy_above_hull_meV_per_atom": 0, "magnetic_order": "none"}, "run_times": {"this_property": ["Our DFT code, r²SCAN single point with Bader charges (29 atoms, 120 k-points): 41 s on 16 vCPUs (Intel Xeon)."]}}